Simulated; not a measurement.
{"formula": "LiCuGa2Se4", "space_group": "I-42m", "property": "refractive index and optical absorption", "method": {"name": "r²SCAN by independent particles, moved to HSE06's gap, without excitons, local fields, phonons or spin–orbit coupling", "program": "dft", "known_error": "In our tests on 54 crystals with direct gaps over 1.2 eV, it missed the refractive index measured below the gap by 3% on average, while Abbe numbers were about a quarter too high, and absorption near the edge was often only half the measured."}, "notes": ["The onsets share the error of HSE06's gap. In our tests on 80 compounds of Cu or Ag, HSE06 missed the measured gap by 0.35 eV on average, and was usually too narrow.", "The remaining notes are on the crystal's structure and ground state.", "r²SCAN puts Cu's and Ag's filled d levels too high, so such a compound's gap is typically 0.6 to 1.1 eV too narrow, and can close."], "caution": "Some of these results are doubtful; see the notes after them.", "structure": {"cell": {"a": 5.542, "c": 11.623}, "sites": [["Li", "2a", 0, 0, 0], ["Cu", "2b", 0, 0, 0.5], ["Ga", "4d", 0, 0.5, 0.25], ["Se", "8i", 0.2447, 0.2447, 0.3744]], "relaxed_in": "r²SCAN", "starting_structure": "a calculated one from the Alexandria database"}, "values": {"refractive_index_at_long_wavelengths": 2.58, "electronic_permittivity": 6.63, "refractive_index_at_589_nm": 2.86, "refractive_index_at_589_nm_by_polarisation": {"across c": 2.76, "along c": 3.03}, "birefringence_at_long_wavelengths": 0.09, "birefringence_at_589_nm": 0.27, "abbe_number": null, "onset_of_direct_absorption_at_1_per_μm_eV": 1.65, "onset_above_band_gap_eV": 0.06, "onset_of_direct_absorption_at_10_per_μm_eV": 2.64, "direct_absorption_at_589_nm_per_μm": 4.3, "efficiency_of_an_ideal_solar_cell_0.5_μm_thick_by_direct_absorption_percent": 27.6}, "ground_state": {"method": "r²SCAN", "program": "dft", "energy_above_hull_meV_per_atom": 20, "magnetic_order": "none"}, "notes_on_the_results": {"notes": ["Every transition is moved up by 0.70 eV, which makes the least direct gap 1.59 eV, as in HSE06. That is also its band gap.", "The transition across r²SCAN's least direct gap, at Γ, is allowed: its Kane energy 2|p|²/m is 2.14 eV, as a mean over polarisations (3.2 across c and 0.00 along c). That is summed over the 2 transitions within about 0.03 eV of the lowest.", "Some polarisation reaches 1 per μm at 1.62 eV, and at 1.86 eV all of them do, a spread of 0.24 eV. By axis, it is first reached at 1.62 eV across c and 1.86 eV along c.", "Up to 9 eV, the mean ε₂, smoothed by 0.1 eV, has peaks of 10 at 5.6 eV and 9.2 at 7.6 eV.", "Light of 589 nm lies above the direct gap, so the index there is the real part of a complex one, which we haven't tested and which can change fast with the wavelength. The mean index rises by 0.0808 from 656 to 486 nm, for an Abbe number of 23.0, which doesn't count, since the crystal absorbs at or near those wavelengths.", "Sunlight (AM1.5G) offers 25.9 mA/cm² above the band gap of 1.59 eV, of which a film 500 nm thick on a mirror, with no reflection at its front, absorbs 23.3. With only the radiative loss of a perfect absorber with that gap, a film's efficiency would be 27.6%.", "Spin–orbit coupling, which is left out, narrows the band gap by 0.06 eV, and may move the onsets by as much."]}, "run_times": {"this_property": ["HSE06 single point with band energies (8 atoms, 75 k-points, bands at 3 k-points): 17 s on 16 vCPUs (Intel Xeon).", "r²SCAN single point with independent-particle optics (8 atoms, 200 k-points, 100-point k-mesh for the optics, 90 bands, k·p interpolation between the k-points): 49 s on 4 vCPUs (Intel Xeon).", "r²SCAN single point with independent-particle optics (8 atoms, 200 k-points, 1 k-point for the optics, 13 empty bands): 26 s on 4 vCPUs (Intel Xeon).", "Together these used 9.5 vCPU-minutes."]}}